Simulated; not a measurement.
{"formula": "NdIr2", "space_group": "Fd-3m", "property": "relaxed structure and ground state", "method": {"name": "vdW-DF2", "program": "VASP 6.6.1", "in_general": "The crystal is relaxed with density functional theory in VASP, a plane-wave PAW code, using vdW-DF2, a nonlocal van der Waals functional, with spin. DFT starts from a learned potential's guess (PET-MAD or PET-OMat) where that lies near the starting structure, and from the starting structure too where the guess goes far. A few collinear magnetic orders are tried wherever a moment survives, and the relaxation keeps the starting symmetry unless such an order lowers it. All this is at 0 K, for perfectly ordered crystals, without zero-point energy, spin–orbit coupling or a Hubbard U. VASP gives the energies, forces and stresses, and our own optimiser moves the atoms and the cell, with the stress corrected for the finite cutoff.", "caveats": ["Holding 4f in the core can leave false steps in formation energy against La and Lu, which keep it in the valence. We haven't measured them in vdW-DF2. A frozen 4f shell overstates the lanthanides' contraction. In our r²SCAN tests against measured cells, insulators' volumes were typically 2% too large with Pr or Nd and 1 to 2% too small with Dy to Tm, against 0.5% too large with Y, La or Lu.", "Our PAW files hold the 4f electrons of Nd in the core, as those of a trivalent ion, so its 4f moments and levels are left out unless a method treats that shell by name."]}, "notes": ["Nd is calculated as trivalent, with its 4f electrons held in the core, so their moment and levels are left out.", "Holding 4f in the core can leave false steps in formation energy against La and Lu, which keep it in the valence. We haven't measured them in vdW-DF2. A frozen 4f shell overstates the lanthanides' contraction. In our r²SCAN tests against measured cells, insulators' volumes were typically 2% too large with Pr or Nd and 1 to 2% too small with Dy to Tm, against 0.5% too large with Y, La or Lu."], "structure": {"origin_choice": 2, "cell": {"a": 7.91}, "sites": [["Nd", "8a", 0.125, 0.125, 0.125], ["Ir", "16d", 0.5, 0.5, 0.5]], "relaxed_in": "vdW-DF2", "starting_structure": "a measured one from the Crystallography Open Database", "before_relaxation": {"space_group": "Fd-3m", "origin_choice": 2, "cell": {"a": 7.605}, "sites": [["Nd", "8a", 0.125, 0.125, 0.125], ["Ir", "16d", 0.5, 0.5, 0.5]]}}, "values": {"volume_Å3_per_atom": 20.62, "density_g_per_cm3": 14.19, "formation_energy_eV_per_atom": -0.815, "band_gap_eV": 0.0, "magnetic_order_without_4f_moments": "none"}, "measured": ["Measured at an unlisted temperature: a = 7.605 Å (Lawrence et al., Physical Review B 29, 568, 1984; COD 1538594). The relaxed volume is 12.5% larger."], "notes_on_the_results": {"notes": ["Relaxed NdIr₂: space group Fd-3m, 6 atoms in the primitive cell, 20.62 Å³ per atom, 14.19 g/cm³", "Neighbours: Nd has 12 Ir at 3.28 Å and 4 Nd at 3.43 Å. Ir has 6 Ir at 2.80 Å and 6 Nd at 3.28 Å [icosahedron].", "Formation energy: −0.815 eV per atom, from double hcp Nd (space group P6_3/mmc) and fcc Ir (space group Fm-3m).", "Magnetism: no moments. No lower state came from starting with parallel or opposed spins. Nd's 4f moment is left out, since its 4f electrons are held in the core.", "Band gap (vdW-DF2): none, so it is a metal. The density of states at the Fermi level, averaged over about 0.1 eV, is 0.46 per eV per atom."]}, "run_times": {"this_calculation": ["VASP, vdW-DF2 single point, 9 runs: from 31 s (6 atoms, 6×6×6 k-mesh, light settings) to 5.5 min (12 atoms, 108 k-points, spin-polarised, light settings) on 16 vCPUs, summing to 18 min.", "The learned potential PET-OMat, finite-difference Hessian to precondition DFT's relaxation (6 atoms): 11 s on 4 vCPUs (AMD EPYC).", "VASP, vdW-DF2 relaxation (6 atoms, 6×6×6 k-mesh, 3 steps): 92 s on 16 vCPUs (AMD EPYC).", "VASP, vdW-DF2 single point with band energies (6 atoms, 7×7×7 k-mesh, bands at 45 k-points): 66 s on 16 vCPUs (AMD EPYC).", "Together these used 5.6 vCPU-hours."]}}